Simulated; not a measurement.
{"formula": "Ba5ZrN4F2", "space_group": "Amm2", "property": "orbital make-up of the electronic states", "method": {"name": "r²SCAN, with Löwdin's projections of the states", "program": "our DFT code", "known_error": "In our tests on 61 crystals, our DFT code and VASP agreed within 0.05 eV on a centre and 1 point on a share nine times in ten, but another choice of orbitals often changes a share by 10 to 60% of itself, and typically moves a centre by 0.1 eV, or by 0.3 for an early metal's d and 0.7 for a metal's p."}, "notes": ["Our DFT code projects the states on free atoms' orbitals, made orthogonal by Löwdin's method, and our own script averages over energy, so counts and shares are approximate.", "A shell's centre is the mean energy of the middle 80% of its filled states, over all its element's atoms, and its marks are the means around their 10% and 90% points. Its count includes its share of the bonds, so a formally empty shell has one too.", "What a shell has below the lowest energy that is counted, as in the 2s bands of N, O and F, is left out, so its count can be short.", "Energies are from the valence-band top, and states are counted down to −12 eV, or −17 for Ba 5p. A shell may have gaps between its marks, so its centre is a mean and needn't be a level. Weight in a distant band can pull a mark far out, and the centre too.", "The shares of the highest filled and the lowest empty state are means over any states that are degenerate with them. Those within 0.3 eV can differ, since a flatter band nearby can outweigh that state.", "The empty d shell of Ba is projected on for the shares, and not for the counts.", "The d shell of Ba is wide enough to take in part of the neighbours' states, so its weight in the filled states can be too high.", "These states are calculated without spin–orbit coupling, which would split Ba 5p.", "The remaining notes are on the crystal's structure and ground state.", "The gap in r²SCAN is typically 20 to 30% too narrow, by our tests."], "caution": "Some of these results are doubtful; see the notes after them.", "structure": {"cell": {"a": 7.802, "b": 10.595, "c": 6.431}, "sites": [["Ba", "2a", 0, 0, 0], ["Ba", "8f", 0.2785, 0.1802, 0.4903], ["Zr", "2b", 0.5, 0, 0.0132], ["N", "4c", 0.2805, 0, 0.2041], ["N", "4e", 0.5, 0.1608, 0.8215], ["F", "4d", 0, 0.2116, 0.7641]], "relaxed_in": "r²SCAN", "starting_structure": "a calculated one from the Alexandria database"}, "values": {"filled_shells": {"Ba 5p": {"electrons_per_atom": 5.9, "centre_eV": -12.76, "lower_mark_eV": -14.1, "upper_mark_eV": -11.2}, "Zr 4d": {"electrons_per_atom": 2.5, "centre_eV": -1.78, "lower_mark_eV": -6.8, "upper_mark_eV": -1.3}, "N 2p": {"electrons_per_atom": 4.5, "centre_eV": -1.17, "lower_mark_eV": -1.9, "upper_mark_eV": -0.4}, "F 2p": {"electrons_per_atom": 5.7, "centre_eV": -6.0, "lower_mark_eV": -6.2, "upper_mark_eV": -5.8}}, "shares_within_0.3_eV_of_the_valence_band_top_percent": {"N 2p": 81, "Ba 5d": 12, "Zr 4d": 1, "the rest": 6}, "shares_within_0.3_eV_of_the_conduction_band_bottom_percent": {"Ba 5d": 39, "N 2p": 4, "Zr 4d": 4, "F 2p": 1, "the rest": 52}, "shares_of_the_highest_filled_state_percent": {"N 2p": 87, "Ba 5d": 8, "the rest": 5}, "shares_of_the_lowest_empty_state_percent": {"Ba 5d": 28, "Zr 4d": 2, "N 2p": 2, "F 2p": 1, "the rest": 67}}, "ground_state": {"method": "r²SCAN", "program": "our DFT code", "energy_above_hull_meV_per_atom": 35, "magnetic_order": "none"}, "notes_on_the_results": {"notes": ["The highest energy at which Ba 5p holds most of the states is −11.98 eV, and the next band begins 0.40 eV above that.", "The rest of the states lies in shells that aren't named, such as most elements' outer s, or in no orbital, as between the atoms. At the conduction-band bottom it is so large that the named shells are a poor description. Most metals' empty p shells aren't projected on, so their neighbours' counts and shares take in part of that weight."]}, "run_times": {"this_property": ["Our DFT code, r²SCAN single point with density of states, 2 runs (12 atoms, 100 k-points, 700-point k-mesh for the density of states): 33 to 39 s each on 16 vCPUs (AMD EPYC).", "Of these, the runs added for the analysis of the shells (methods run: r²SCAN) used 8.8 vCPU-minutes.", "Of these, the runs added for the analysis of the band edges (methods run: r²SCAN) used 10 vCPU-minutes.", "A calculation may also rest on runs that weren't added for it."]}}